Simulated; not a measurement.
{"title": "Dissociative adsorption, on bare cubic TaN(100), distorted: H₂S dissociates at a bond to H", "sort": "dissociative adsorption", "process": "Steps of this sort occur in chemical vapour and atomic layer deposition. These molecules and this surface are one of many combinations that were calculated for comparison, and need not be a working process.", "equation": "H₂S → SH* + H*", "notation": "A star marks what is bound to the surface.", "surface": "bare cubic TaN(100), distorted", "molecules": ["H₂S, hydrogen sulfide"], "series": [{"series": "on several surfaces: H₂S dissociates at a bond to H", "what_changes": "the surface", "here": "bare cubic TaN(100), distorted"}, {"series": "on bare cubic TaN(100), distorted: HY dissociates at a bond to H", "what_changes": "the molecule HY", "here": "H₂S"}], "method": {"slab": "The slab was cut from the bulk crystal, with 3 atomic layers. The lowest is held at the bulk's places. The best arrangements from annealing with the learned potential PET-MAD-S were at most 0.01 eV lower in DFT. The cell has r²SCAN+rVV10's own lattice constants. Real cubic TaN has vacancies. This perfect, thin slab distorts, which lifts one top N in four and lowers the energy by about 0.17 eV for each top Ta. That pattern is this cell's, not a measured one, and an adsorbate can change it. For this record DFT relaxed all but the 32 held atoms of the slab's 96 (Ta₄₈N₄₈), in a periodic cell of 12.41 by 12.41 Å at 90° (1.54 nm²) that is 20 Å high.", "dft": "Plane-wave PAW DFT in our DFT code, with a cutoff of 510 eV (around which the plane waves fade out), a 3×3 mesh of k-points centred on Γ, Gaussian smearing of 0.2 eV and a dipole correction. Each gas is one molecule in a box, at the same cutoff. Structures were converged on r²SCAN+rVV10's own forces, to 0.03 eV/Å unless a doubt says otherwise, by our optimiser, in which a learned potential only chooses the next point. Each energy is then a single point with a search for lower electronic states, magnetic ones included. The values in rev-vdW-DF2 and RPBE are such single points on r²SCAN+rVV10's structures, and not those methods' own minima or saddles. RPBE has no dispersion term, so can put a state that dispersion binds, as it does a large adsorbed molecule, far too high.", "search": "Paths were searched with the potential PET-MAD (PET-MAD-S 1.6, learned from r²SCAN without spin), with D3(BJ) added. From 8 choices of reacting atoms it relaxed 205 poses with the bonds half made, tried to climb from 23 of them to saddles, and drove the bonds from 20 other starts, and found 41 paths, repeats included. The choices were of these sorts: with the molecule's H brought to an N atom bonded to five Ta, and its S to a Ta atom bonded to five N; over one Ta atom; with the molecule's H brought to a Ta atom bonded to five N, and its S to a Ta atom bonded to five N. A second learned potential made 148 further searches for saddles and relaxed 200 poses of the adsorbed gas. 7 of the lowest paths were then tried in DFT. A path, or another reaction altogether, may exist.", "zero_point_terms": "They are harmonic, from the vibrations of 9 atoms at and around the reacting bonds, with all the others held. Each is for r²SCAN+rVV10's own states, and needn't suit a method whose value is between others.", "warnings": "The optimiser's points go through the program's interface for dynamics, which can warn of a trajectory's energy whenever the search jumps to an unrelated structure. A real change of electronic state at a given structure shows against its single point, and is then listed as a doubt."}, "known_errors": ["This sort of step missed our check against measurements. Against 10 barriers from the gas to the dissociation of H₂, CH₄ and NH₃ on elemental metals, derived from experiments, r²SCAN+rVV10 was off by 0.34 eV on average (55% of their mean size), and too low in 9. Of 24 differences over 0.3 eV between those cases, r²SCAN+rVV10 had the right sign in 24, and was off by 0.26 eV (35%) on average. Most of the references are for a rigid face, where ours relaxes. That of H₂ on Ru is on the way in from the gas, where ours is a later saddle. No precursor was checked.", "In 97 random steps of this kind, searched with one potential, a second search with twice the tries found a path more than 0.1 eV lower, or one with no barrier, in 16, where barriers averaged 0.9 eV. Three slower ones hadn't ended, and neither search can find a mechanism that wasn't among its routes.", "On our structures, mostly of non-metals, VASP's single points repeated 133 of r²SCAN+rVV10's barriers to 0.008 eV on average (1% of their mean size), and 159 reaction energies to 0.012 eV (1%). A finer k-mesh moved such values by under 0.01 eV on average (under 1%), and by 0.17 eV at most.", "This face's energies depend on the slab's thickness. Molecules and reactions weren't tested so. ", "Energies are electronic ones, extrapolated to no smearing, with no zero-point, thermal or entropy terms and no spin–orbit coupling. They hold for this slab and coverage, and the slab's size wasn't varied for this case."], "doubts": ["Some of these results are doubtful; see the notes after them."], "reacting_bonds": {"where_the_product's_search_began": "over one Ta atom", "bonds_to_break": ["H98–S97"], "pairs_that_the_search_drew_together": ["H98–Ta74", "S97–Ta74"]}, "outcome": "No path for this step was found, so the barrier is unknown. One search ended thus: “The search hadn't ended after 120 DFT calculations.” The surface after the step is the product that the potential put first, relaxed by DFT. The lowest product found is another.", "values": [{"quantity": "barrier", "definition": "No path was found.", "eV": null}, {"quantity": "adsorption energy", "definition": "The energy of the adsorbed complex less that of the reactants apart. It's negative where the gas binds, before it reacts. Only places near the reacting sites were searched.", "eV": {"r²SCAN+rVV10": -0.92, "rev-vdW-DF2": -0.84, "RPBE": -0.19}, "agreement": "The slab's 2 methods with dispersion agree on the sign, and span 0.08 eV, or 9% of r²SCAN+rVV10's value. RPBE, without dispersion, has the same sign as r²SCAN+rVV10.", "zero_point_term_to_add_eV": {"r²SCAN+rVV10": 0.06}}, {"quantity": "reaction energy", "definition": "The energy of the surface after the step less that of the reactants apart. It's negative where the step releases energy.", "eV": {"r²SCAN+rVV10": -2.21, "rev-vdW-DF2": -1.78, "RPBE": -1.09}, "agreement": "The slab's 2 methods with dispersion agree on the sign, and span 0.43 eV, or 19% of r²SCAN+rVV10's value. RPBE, without dispersion, has the same sign as r²SCAN+rVV10.", "zero_point_term_to_add_eV": {"r²SCAN+rVV10": 0.04}}, {"quantity": "reaction energy to the lowest product found", "definition": "The same equation's energy, to the lowest product of a separate search over sites and conformers, which a learned potential proposed and DFT relaxed. No path to that product was calculated. This case's series take this value. Its route or site, before it relaxed: with the molecule's H brought to a Ta atom bonded to five N, and its S to a Ta atom bonded to five N. In it Ta74 is bonded to H98, N89, N90, N86, N85 and N58; Ta78 is bonded to N89, N93, N90, N62, N94 and S97; S97 is bonded to H99, Ta78 and Ta77; H98 is bonded to Ta74.", "eV": {"r²SCAN+rVV10": -2.69, "rev-vdW-DF2": -2.36, "RPBE": -1.76}, "agreement": "The slab's 2 methods with dispersion agree on the sign, and span 0.33 eV, or 12% of r²SCAN+rVV10's value. RPBE, without dispersion, has the same sign as r²SCAN+rVV10."}], "notes": ["rev-vdW-DF2's values are less sure, since the program warned of the adsorbed complex and the surface after the step (density in vacuum).", "In rev-vdW-DF2 the atoms' moments differ much from r²SCAN+rVV10's in the surface before the step, the adsorbed complex and the surface after the step.", "RPBE's values are less sure, since the program warned of the adsorbed complex and the surface after the step (density in vacuum).", "In RPBE the atoms' moments differ much from r²SCAN+rVV10's in the surface before the step and the adsorbed complex."], "states": {"about": "All of these are r²SCAN+rVV10's, unless a key names another method. An atom's number is its place in the cell, and a bonded neighbour is any atom within about 1.3 times the sum of the covalent radii, which at a saddle can be a mere contact. Energies count from the surface before the step, with any arriving gas far away. Stiff vibrations are the harmonic ones above 1300 cm⁻¹, of the atoms around the reacting bonds alone. Atoms' moments are Hirshfeld's. Where a molecule has no bound empty level, its LUMO is a state of its box. A d band's centre is taken from 10 eV below the Fermi level to 5 eV above. The dipole is the whole cell's, and is positive where its positive end is on top.", "in_order": [{"state": "the surface before the step", "is": "a minimum", "bonded_neighbours_Å": {"Ta74": "N58 2.12, N90 2.15, N89 2.19, N86 2.20, N85 2.38"}, "bader_charges_e": {"Ta74": 1.82}, "moments_muB": {"cell": 0.12, "Ta74": -0.01}, "work_function_eV": 3.34, "d_band_centres_from_the_fermi_level_eV": {"Ta74": -0.03}, "dipole_e_Å": 0.33}, {"state": "the arriving gas", "is": "a molecule of H₂S", "lengths_Å": {"H98–S97": 1.34}, "stiff_vibrations_per_cm": [2703, 2716], "bonded_neighbours_Å": {"S97": "H99 1.34, H98 1.34", "H98": "S97 1.34"}, "bader_charges_e": {"S97": 0.05, "H98": -0.03}, "homo_lumo_gap_eV": {"r²SCAN+rVV10": 6.17}}, {"state": "the adsorbed complex", "is": "a minimum off the path, the lowest that was found with the gas whole, which may lie at another site", "energy_eV": -0.92, "lengths_Å": {"H98–S97": 1.36, "S97–Ta75": 2.63, "H98–Ta75": 3.09}, "stiff_vibrations_per_cm": [2455, 2532], "bonded_neighbours_Å": {"Ta75": "N86 2.20, N59 2.20, N90 2.22, N87 2.23, N91 2.33, S97 2.63", "S97": "H99 1.36, H98 1.36, Ta75 2.63", "H98": "S97 1.36"}, "bader_charges_e": {"Ta75": 1.86, "S97": -0.04, "H98": 0.01, "sum over the atoms from the gas": -0.01}, "moments_muB": {"cell": -0.06, "Ta75": 0.0, "S97": 0.0, "H98": -0.01}, "work_function_eV": 3.13, "dipole_e_Å": 0.61, "other_bonds_since_the_reactants": "Ta75–S97 formed, and Ta34–N93 and Ta36–N95 parted"}, {"state": "the surface after the step", "is": "a minimum", "energy_eV": -2.21, "lengths_Å": {"H98–S97": 3.54, "H98–Ta74": 3.69, "S97–Ta74": 2.45}, "stiff_vibrations_per_cm": [1762, 2642], "bonded_neighbours_Å": {"Ta74": "N86 2.20, N90 2.21, N89 2.24, N85 2.29, N58 2.31, S97 2.45", "S97": "H99 1.35, Ta74 2.45", "H98": "Ta78 1.78"}, "bader_charges_e": {"Ta74": 2.04, "S97": -0.53, "H98": -0.48, "sum over the atoms from the gas": -1.03}, "moments_muB": {"cell": -0.96, "Ta74": -0.01, "S97": 0.0, "H98": 0.0}, "work_function_eV": 3.81, "cell's_moment_by_method_muB": {"r²SCAN+rVV10": 1.0, "rev-vdW-DF2": 0.0, "RPBE": 0.6}, "dipole_e_Å": 0.03, "other_bonds_since_the_reactants": "Ta78–H98 formed"}]}, "structures": {"about": "Positions in Å of the reacting groups and the atoms that hold them, with the vacuum along +z. The slab is periodic in its plane, so two bonded atoms may be printed a cell apart. The minima and saddles are r²SCAN+rVV10's.", "the surface before the step": "N58 10.85 7.59 8.15; Ta74 10.99 7.87 10.24; Ta78 13.84 7.84 10.22; N85 9.30 6.20 10.35; N86 9.32 9.31 10.35; N89 12.38 6.20 10.54; N90 12.44 9.31 10.92", "the surface after the step": "N58 11.01 7.59 8.06; Ta74 10.84 7.84 10.35; Ta78 13.98 7.70 10.35; N85 9.30 6.15 10.36; N86 9.24 9.36 10.40; N89 12.37 6.20 10.46; N90 12.50 9.30 10.42; S97 10.62 8.10 12.78; H98 14.06 7.61 12.13; H99 11.78 7.52 13.12"}, "notes_on_the_results": {"doubts": ["The program warned of the electronic state or energy of the lowest product (changed order, density in vacuum, unconfirmed state).", "The program warned of the lowest product in rev-vdW-DF2 (density in vacuum).", "The program warned of the lowest product in RPBE (density in vacuum).", "By the adsorbed complex, Ta34–N93 and Ta36–N95 parted too. The equation doesn't show that, and the energies include it.", "The program warned of the electronic state or energy of the adsorbed complex (changed order, density in vacuum).", "The program warned of the electronic state or energy of the surface after the step (changed order, unconfirmed state)."]}, "run_times": ["search for the step's paths with the learned potential PET-MAD and D3(BJ) (99 atoms): 1,723 s on 16 vCPUs (AMD EPYC).", "first guesses at the step's saddles with the learned potential PET-MAD and D3(BJ) (99 atoms): 347 s on 16 vCPUs (AMD EPYC).", "searches for saddles and their ends with a learned potential, and not DFT, 3 runs (99 atoms): 8 to 40 s each on one shared H100.", "turning groups about their bonds, with no energies: 2 s on 4 vCPUs (Intel Xeon).", "relaxations with a learned potential, and not DFT, 2 runs (99 atoms): 16 to 29 s each on one shared H100.", "checks of the proposed structures with the learned potential PET-MAD and D3(BJ), 2 runs (99 atoms): 22 to 248 s each on 8 vCPUs (AMD EPYC, Intel Xeon).", "r²SCAN+rVV10 relaxation in our DFT code, with the learned potential PET-MAD choosing the steps (96 atoms): 657 s on 16 vCPUs (AMD EPYC).", "r²SCAN+rVV10 single point in our DFT code, with a search for lower electronic states (96 atoms): 8,060 s on 16 vCPUs (AMD EPYC).", "r²SCAN+rVV10 relaxation of a molecule in our DFT code, with the learned potential PET-MAD choosing the steps (3 atoms): 27 s on 8 vCPUs (AMD EPYC).", "r²SCAN+rVV10 single point of a molecule in our DFT code, with a search for lower electronic states (3 atoms): 26 s on 8 vCPUs (AMD EPYC).", "r²SCAN+rVV10 search for saddles and their ends in our DFT code, with the learned potential PET-MAD choosing the steps (99 atoms): 56,600 s on 32 vCPUs (Intel Xeon).", "r²SCAN+rVV10 relaxation in our DFT code, with the learned potential PET-MAD choosing the steps, 6 runs (99 atoms): 3,115 to 9,837 s each on 32 vCPUs (AMD EPYC, AMD EPYC 9755, Intel Xeon).", "r²SCAN+rVV10 single point in our DFT code, with a search for lower electronic states, 6 runs (99 atoms): 1,985 to 5,249 s each on 32 vCPUs (AMD EPYC, AMD EPYC 9755, Intel Xeon).", "search for the lowest product with the learned potential PET-MAD and D3(BJ) (99 atoms): 287 s on 16 vCPUs (AMD EPYC).", "rev-vdW-DF2 single point in our DFT code, with a search for lower electronic states, 4 runs (96 to 99 atoms): 299 to 849 s each on 32 vCPUs (AMD EPYC, AMD EPYC 9755).", "RPBE single point in our DFT code, with a search for lower electronic states, 4 runs (96 to 99 atoms): 418 to 1,713 s each on 32 vCPUs (AMD EPYC, AMD EPYC 9755).", "rev-vdW-DF2 single point of a molecule in our DFT code, with a search for lower electronic states (3 atoms): 40 s on 8 vCPUs (Intel Xeon).", "RPBE single point of a molecule in our DFT code, with a search for lower electronic states (3 atoms): 26 s on 8 vCPUs (Intel Xeon).", "r²SCAN+rVV10 force constants by finite differences in our DFT code, 2 runs (99 atoms): 11,495 to 12,750 s each on 32 vCPUs (AMD EPYC 9755, Intel Xeon Platinum 8488C).", "r²SCAN+rVV10 force constants by finite differences in our DFT code (3 atoms): 85 s on 8 vCPUs (Intel Xeon).", "r²SCAN+rVV10 force constants by finite differences in our DFT code (96 atoms): 3,211 s on 16 vCPUs (Intel Xeon)."]}